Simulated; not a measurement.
{"formula": "Hf6FeCo5", "space_group": "Immm", "property": "magnetocrystalline anisotropy and orbital moments", "method": {"name": "r²SCAN with spin–orbit coupling, in the projected form, by second variation, summed by tetrahedra", "program": "dft", "known_error": "On 20 ferromagnetic metals in our tests, given their measured structures and orders, it had the measured easy direction for 16 and the anisotropy constant within a factor of two for 10, but another order can reverse its sign. r²SCAN has no unique form for spins that can tilt. On 60 random magnets with small cells, in the DFT code but with smearing, older PAW data and coarser k-meshes, the spin–orbit part in its multicollinear form, which we trust less, differed from the projected form's by a median of 21%, and had the other sign for 6. In the projected form, second variation came within 10% of self-consistent runs for 56 of the 58 of those that had both."}, "notes": ["With so heavy an element, second variation can be a third off a self-consistent result.", "The anisotropy is for 0 K, and includes the dipolar energy. We haven't tested the orbital moments against measurements.", "An element's sites are numbered as they come in the structure.", "The remaining notes are on the crystal's structure and ground state.", "r²SCAN puts the magnetic metals Cr, Fe and Co too low in energy beside many of their compounds, so one that has been made can seem unstable, most of all where that element is among its competing phases.", "r²SCAN can give a metal moments that are too large, or that the real one lacks, and can choose the wrong order."], "caution": "Some of these results are doubtful; see the notes after them.", "values": {"anisotropy_constant_MJ_per_m3": 0.055, "anisotropy_energy_meV_per_magnetic_atom": 0.011, "easy_axis": "a", "hard_axis": "b", "direction_is_clear_of_the_k_point_error": false, "spin_magnetisation_T": 0.31, "orbital_moments_μB": {"spins along a": {"Hf1": -0.02, "Hf2": -0.016, "Fe": 0.022, "Co1": 0.066, "Co2": 0.066, "Co3": 0.065}, "spins along c": {"Hf1": -0.018, "Hf2": -0.018, "Fe": 0.022, "Co1": 0.066, "Co2": 0.066, "Co3": 0.065}}}, "structure": {"cell": {"a": 4.477, "b": 6.329, "c": 13.432}, "sites": [["Hf", "4g", 0, 0.2479, 0], ["Hf", "8l", 0, 0.2512, 0.3344], ["Fe", "2b", 0, 0.5, 0.5], ["Co", "2c", 0.5, 0.5, 0], ["Co", "4i", 0, 0, 0.1671], ["Co", "4j", 0.5, 0, 0.3337]], "relaxed_in": "r²SCAN", "starting_structure": "a calculated one from the Alexandria database"}, "ground_state": {"method": "r²SCAN", "program": "dft", "energy_above_hull_meV_per_atom": 3, "magnetic_order": "ferromagnetic"}, "notes_on_the_results": {"notes": ["Spin–orbit coupling is added to the collinear state by second variation. In r²SCAN the spin moments within atomic spheres are Hf1 −0.23, Hf2 −0.21, Fe 1.32, Co1 1.38, Co2 1.41, Co3 1.42 μB. The magnetic atoms are taken to be those of Fe, Co1, Co2 and Co3.", "The easiest direction comes out as a. Spins along c cost 0.0109 meV per magnetic atom more, and along b, the hardest, 0.0280. The barrier between the first two is K = 0.055 MJ/m³, to within about 0.185 from the k-points and how they are summed. K is too near its error, so which direction is easier isn't settled.", "In meV per magnetic atom, the energy along c less that along a is made of +0.0101 from spin–orbit coupling in second variation with smearing, +0.0009 from removing the smearing and +0.0000 from the dipolar fields between the atoms (without a sample's shape). Half the change in each element's spin–orbit energy is Hf +0.0084, Fe −0.0021, Co −0.0008. That splits what two elements cause together equally between them, and would add up to the first part if second order were exact. Here the shares add up to +0.0055, which is far from it, so they are at best a rough guide to which element causes the anisotropy.", "Orbital moments are means over a site's atoms, projected on orthogonalised (Löwdin) atomic orbitals, in second variation, and positive where parallel to the atom's spin.", "The anisotropy field 2|K|/M would be 0.45 T and the hardness 0.85, but no field, magnetic hardness or energy product is given as a value, since K's sign isn't settled.", "The dipolar part is summed over the spin density of the run without spin–orbit coupling. It leaves out each atom's field on itself, taking an atom to be all the points that lie nearest to it.", "In its projected form, r²SCAN sees the spin density only along the direction that is being tested, so a tilt of the spins away from that direction has no exchange field.", "By the DFT code's own check, second variation's spin–orbit part may be off even in sign, through terms of higher order in the coupling or too coarse a k-mesh.", "The finest k-mesh has 6,561 points. The directions' energies are summed on it by tetrahedra, which have no smearing but converge more slowly with the k-mesh. The density, the spin and orbital moments and the elements' shares have a Gaussian smearing of 0.1 eV. The PAW data and the cutoff, of 561 eV, are the defaults of the DFT code."]}, "run_times": {"this_property": ["r²SCAN single point (12 atoms, 243 k-points, spin-polarised): 52 s on 8 vCPUs (Intel Xeon).", "NumPy and SciPy, dipolar sum over the spin density: 6 s on 8 vCPUs (Intel Xeon).", "r²SCAN single point with force-theorem magnetic anisotropy, continued from the converged state, 2 runs (12 atoms, 243 k-points, spin-polarised): 6.7 min (1,944-point k-mesh for the non-self-consistent bands) and 16 min (6,561-point k-mesh for the non-self-consistent bands) on 8 vCPUs (Intel Xeon).", "Together these used 3.2 vCPU-hours."]}}